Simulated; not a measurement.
{"formula": "PtCrSbO6", "space_group": "P4_2nm", "property": "magnetocrystalline anisotropy and orbital moments", "method": {"name": "r²SCAN with spin–orbit coupling, in the projected form, by second variation, without the spins' canting", "program": "dft", "known_error": "On insulators with first-row d³ or high-spin d⁵ ions in our tests, it missed the measured anisotropy by up to 0.35 meV per magnetic atom. On eight of those in the DFT code, second variation missed by up to 0.13 meV, which was half of that crystal's measured value, and gave the wrong sign for one with a tiny anisotropy. r²SCAN has no unique form for spins that can tilt. On 60 random magnets with small cells, in the DFT code but with older PAW data and coarser k-meshes, the spin–orbit part in its multicollinear form, which we trust less, differed from the projected form's by a median of 21%, and had the other sign for 6."}, "notes": ["Spin–orbit coupling is added to the collinear state by second variation. In r²SCAN the spin moments within atomic spheres are Cr ±2.38 μB. This calculation leaves out the U, so its moments and gap differ from the ground state's. Without spin–orbit coupling, and on a rough k-mesh, the gap is about 1.3 eV.", "With so heavy an element, second variation can be a third off a self-consistent result.", "The anisotropy is for 0 K, and includes the dipolar energy. We haven't tested the orbital moments against measurements.", "The remaining notes are on the crystal's structure and ground state.", "In our tests on oxides, the gap in r²SCAN with a U missed measured ones by 0.5 eV on average, and was about as often too wide as too narrow.", "r²SCAN+U can choose the wrong magnetic order, or give one to a crystal that really has none."], "caution": "Some of these results are doubtful; see the notes after them.", "structure": {"cell": {"a": 4.579, "c": 9.303}, "sites": [["Pt", "2a", 0, 0, 0], ["Cr", "2a", 0, 0, 0.3335], ["Sb", "2a", 0, 0, 0.6657], ["O", "4c", 0.1924, 0.1924, 0.1694], ["O", "4c", 0.1917, 0.1917, 0.4995], ["O", "4c", 0.194, 0.194, 0.8314]], "relaxed_in": "r²SCAN+U (U = 1 eV on Cr)", "starting_structure": "a calculated one from the Alexandria database"}, "values": {"anisotropy_constant_MJ_per_m3": -0.3, "anisotropy_energy_meV_per_magnetic_atom": -0.18, "easy_plane_at_right_angles_to": "c", "direction_is_clear_of_the_known_error": false, "orbital_moments_μB": {"spins along c": {"Cr": -0.013}, "spins along a": {"Cr": -0.024}}}, "ground_state": {"method": "r²SCAN+U", "program": "dft", "energy_above_hull_meV_per_atom": 0, "magnetic_order": "antiferromagnetic"}, "notes_on_the_results": {"notes": ["In the calculated order, spins are opposed in all of the Cr–Cr pairs at 4.58 Å and in half at 5.67 Å. The real crystal's pattern can be another.", "The spins come out lying in the plane at right angles to c. Along c they cost 0.182 meV per magnetic atom more, so K = −0.300 MJ/m³, to within about 0.001 from the k-points and their smearing. In our tests on insulators semilocal functionals have missed by as much as this K, so which direction is easiest is in some doubt.", "In meV per magnetic atom, the energy along a less that along c is made of −0.195 from spin–orbit coupling in second variation and +0.012 from the dipolar fields between the atoms (without a sample's shape). Half the change in each element's spin–orbit energy is Pt −0.054, Cr −0.124, Sb +0.001, O −0.001. That splits what two elements cause together equally between them, and would add up to the first part if second order were exact.", "Orbital moments are means over a site's atoms, projected on orthogonalised (Löwdin) atomic orbitals, in second variation, and positive where parallel to the atom's spin.", "The dipolar part is summed over the spin density of the run without spin–orbit coupling. It leaves out each atom's field on itself, taking an atom to be all the points that lie nearest to it. With touching spheres as the atoms, it would be +0.006 meV per magnetic atom, in place of +0.012.", "In its projected form, r²SCAN sees the spin density only along the direction that is being tested, so a tilt of the spins away from that direction has no exchange field. Symmetry lets the spins cant when they lie along some of these directions. The projected form leaves out the energy of that canting, which can exceed the whole anisotropy, and reverse its sign. Second variation in the multicollinear form, which includes canting but can also give an ion a false anisotropy, above all one of spin ½, would make the whole energy along a less that along c −0.149 meV per magnetic atom, in place of −0.182.", "The finest k-mesh has 256 points, with a smearing of 0.05 eV. The directions are compared by their free energies at that smearing. The PAW data and the cutoff, of 627 eV, are the defaults of the DFT code."]}, "run_times": {"this_property": ["r²SCAN single point (36 atoms, 32 k-points, spin-polarised): 19 s on 8 vCPUs (Intel Xeon).", "NumPy and SciPy, dipolar sum over the spin density: 14 s on 8 vCPUs (Intel Xeon).", "r²SCAN single point with force-theorem magnetic anisotropy, continued from the converged state, 3 runs (36 atoms, 32 k-points, spin-polarised): from 83 s to 4.5 min (256-point k-mesh for the non-self-consistent bands) on 8 vCPUs (Intel Xeon), summing to 9.1 min.", "Together these used 77 vCPU-minutes."]}}